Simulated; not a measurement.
{"formula": "CsK2Sb", "space_group": "Fm-3m", "property": "quasiparticle band gap", "method": {"name": "G₀W₀ from r²SCAN, without phonons or spin–orbit coupling, but for the values that name the coupling", "program": "dft", "known_error": "In our tests on 16 semiconductors with heavy atoms, none an oxide, G₀W₀ from r²SCAN missed the measured band gap by 0.2 eV on average without spin–orbit coupling, and by 0.13 with it."}, "notes": ["For the gap with spin–orbit coupling, each band edge is moved as the coupling moves it in r²SCAN.", "The DFT code gives the quasiparticle levels, and our own scripts extrapolate them in plane waves and k-points and interpolate them onto a denser mesh of k-points.", "Coordinates of k are in the reciprocal axes of the conventional cell."], "caution": "Some of these results are doubtful; see the notes after them.", "values": {"band_gap_eV": 2.23, "gap_type": "direct, or nearly so", "valence_top_at": "Γ", "conduction_bottom_at": "Γ", "least_direct_gap_eV": 2.23, "numerical_error_eV": 0.05, "quasiparticle_weight_at_valence_top": 0.75, "quasiparticle_weight_at_conduction_bottom": 0.79, "gap_between_the_same_states_in_r²SCAN_eV": 1.75, "gap_between_the_same_states_with_bare_exchange_eV": 6.4, "band_gap_with_spin_orbit_eV": 2.07, "gap_type_with_spin_orbit": "direct", "least_direct_gap_with_spin_orbit_eV": 2.07}, "measured": ["The measured band gap is 1.2 eV, at an unstated temperature, by photoconductivity, taken here to be of the form with space group Fm-3m (quoted by Aryal et al., arXiv:2507.18933, 2025).", "A measured gap includes the effects of vibrations and of spin–orbit coupling, which usually narrow it, and an optical one is lower again by the exciton's binding. Where the gap is indirect, a value that isn't said to be direct or indirect may be the lowest direct gap.", "Measured: band gap 1.0 eV (cubic, AlCu2Mn type, p-type).", "Measured: band gap 1.0 eV.", "Measured: band gap 1.0 eV (cubic, p-type photocathode)."], "structure": {"cell": {"a": 8.547}, "sites": [["Cs", "4a", 0, 0, 0], ["K", "8c", 0.25, 0.25, 0.25], ["Sb", "4b", 0.5, 0.5, 0.5]], "relaxed_in": "r²SCAN+rVV10", "starting_structure": "a calculated one from the Materials Project"}, "ground_state": {"method": "r²SCAN+rVV10", "program": "dft", "energy_above_hull_meV_per_atom": 0, "band_gap_eV": 1.71, "band_gap_with_spin_orbit_eV": 1.56, "magnetic_order": "none"}, "notes_on_the_results": {"notes": ["G₀W₀ starts from r²SCAN without rVV10, whose gap on this structure is 1.75 eV.", "Other k-points, in another valley or along a flat band, lie so near an edge in energy that whether the gap is direct is too close to tell. Taken at face value, the valence band is 0.04 eV lower at a point near k = (0.4, 0, 0) than at Γ.", "On 125 k-points, with the screening and the empty bands cut off at 100 eV, G₀W₀'s gap is an unconverged 2.23 eV. Extrapolating the mesh, from 64 and 125 points, changes that by +0.01 eV. Extrapolating the basis, by runs with harder PAW files and cutoffs of up to 400 eV on a coarser mesh, and by a remainder that is fitted to higher cutoffs in small cells, changes it by −0.01 eV. The numerical error is about ±0.05 eV, mostly from the basis."]}, "run_times": {"this_property": ["G₀W₀@r²SCAN quasiparticle energies with their ground state, 6 runs (4 atoms): from 10 s (4 k-points, 375 bands, 100 eV screening cutoff) to 43 s (4 k-points, 1,510 bands, 260 eV screening cutoff) on 4 vCPUs (AMD EPYC), summing to 2.2 min.", "G₀W₀@r²SCAN quasiparticle energies with their ground state (4 atoms, 4 k-points, 2,859 bands, 400 eV screening cutoff): 18 s on 16 vCPUs (AMD EPYC).", "r²SCAN+rVV10 single point with band energies (4 atoms, 4×4×4 k-mesh, bands at 13 k-points): 7 s on 4 vCPUs (Intel Xeon 6975P-C).", "r²SCAN single point, 2 runs (4 atoms): 3 s (4×4×4 k-mesh) and 3 s (6×6×6 k-mesh) on 4 vCPUs (AMD EPYC).", "r²SCAN single point with band energies, 2 runs (4 atoms, 4×4×4 k-mesh): 3 s (bands at 11 k-points) and 4 s (bands at 32 k-points) on 4 vCPUs (AMD EPYC).", "r²SCAN+SOC single point with band energies (4 atoms, 4×4×4 k-mesh, with a search for the band edges over many further k-points): 10 s on 4 vCPUs (Intel Xeon 6975P-C).", "Together these used 16 vCPU-minutes."]}}